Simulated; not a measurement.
{"formula": "Pd3Ga2", "space_group": "I4/mmm", "property": "Bader charges", "method": {"name": "r²SCAN, with Bader's analysis of the density", "program": "our DFT code", "known_error": "In our tests on over 100 crystals, our DFT code's and VASP's mean charges of an element differed by 0.01 e in the median, and by about 0.3 e at most, in perchlorates, where our DFT code's match a calculation with all the electrons."}, "notes": ["Sites are numbered by element in the order of the structure's list, and are given only where an element's atoms differ by 0.05 e or more.", "A Bader charge is not an oxidation state: in a salt it's usually smaller, and in an alloy it also counts how the atoms share the space.", "Our own script averages the atoms' charges, and gives any maximum of the density on a bond between two like atoms of a non-metal or metalloid to those atoms.", "Electrons between the atoms, as in an electride, count as an atom's unless the density has a maximum there."], "values": {"mean_charges_e": {"Pd": -0.43, "Ga": 0.65}, "charges_of_unlike_sites_e": {"Pd1": -0.52, "Pd2": -0.39}, "mean_basin_volumes_Å3": {"Pd": 16.5, "Ga": 11.6}}, "structure": {"cell": {"a": 3.084, "c": 15.299}, "sites": [["Pd", "2a", 0, 0, 0], ["Pd", "4e", 0, 0, 0.1889], ["Ga", "4e", 0, 0, 0.3964]], "relaxed_in": "r²SCAN", "starting_structure": "a calculated one from the Alexandria database"}, "ground_state": {"method": "r²SCAN", "program": "our DFT code", "energy_above_hull_meV_per_atom": 65, "magnetic_order": "none"}, "run_times": {"this_property": ["Our DFT code, r²SCAN single point with Bader charges (5 atoms, 1,152 k-points): 13 s on 4 vCPUs (AMD EPYC)."]}}